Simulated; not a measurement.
{"subject": "Diffusion of F in place of N, with one N vacancy, along the Σ5 (210)[001] symmetric tilt boundary of TiN (rock salt)", "series": ["Vacancies, alone or with a guest, diffusing along the Σ5 (210)[001] symmetric tilt boundary of TiN (rock salt), in which the moving element changes", "Diffusion of F in place of N, with one N vacancy, along grain boundaries of TiN (rock salt), in which the boundary changes"], "method": "Plane-wave PAW r²SCAN, at a cutoff of 570 eV, with no spin–orbit coupling, zero-point energy, tunnelling or entropy. The periodic cell has 208 sites and one defect, 8.5 Å from its images. Its size is fixed, as are the atoms at its second boundary, 13.3 Å away. The perfect crystal's cell has 128 sites, and meshes that are about as dense. A learned potential proposed the defect's forms and the hops between them, some of several atoms at once, within about 4.5 Å of the boundary. An optimiser of ours then relaxed on r²SCAN's forces the forms that might be lowest, and the forms and saddles of the lowest routes, aiming at 0.03 eV/Å, on 5 k-points and with a Gaussian smearing of 0.25 eV. Those runs had no spin. Hops in which atoms pass from site to site in a ring round the cell were left out. Each relaxed hop was traced from end to end, in steps that move no atom by more than about 1 Å, so a short one may have no points but its ends and its top. No frequencies were calculated. Each energy is a single point on 28 k-points, with a search for lower electronic states, extrapolated from a smearing of 0.15 eV. There the program solves a few k-points and interpolates to the rest, and the search's trials take a coarser mesh. The other methods are such single points on r²SCAN's deciding structures, on 28 k-points, scaled to their own volume of TiN: PBEsol (510 eV, lengths × 0.9931) and RPBE (510 eV, lengths × 1.01). Lengths, charges and moments are r²SCAN's. A route is a chain of hops that carries F on without end, at least partly along the named direction, and its migration barrier is its highest point over that defect's lowest form. A guest and its vacancy or extra atom travel together, within about half the cell's width, so routes on which they part are left out. Of the host's atoms only N was sent from site to site, so forms and routes with antisites weren't sought, though any that turned up count. They could raise or lower the barrier. Each migration barrier counts from the lowest state in its own cell, so where the boundary binds the mover it can have a higher one than the crystal and still carry more.", "known_errors": "In random cases without a gap, a second search, twice as hard and on another potential, changed the easiest direction's value by 0.03 eV on average (2% of the mean value), and by over 0.1 eV in 4 of 32, and the other direction's by 0.02 eV on average (1% of the mean value), and by over 0.1 eV in 3 of 32. In tests, mostly of metals' grain boundaries, a new search in a cell of about twice the area changed the easiest direction's value by 0.15 eV on average (8% of the mean value), and by over 0.1 eV in 7 of 12, and the other direction's by 0.13 eV on average (6% of the mean value), and by over 0.1 eV in 3 of 11. One ordered boundary or interface at 0 K isn't a real one, which is more disordered and has many routes.", "lab_check": "Too few measurements could be compared to pass or fail our migration barriers in conducting compounds. The mean error of r²SCAN was 1.56 eV for 3 loosely measured activation energies of guests in films of TiN (205% of their size, with all of ours too high). Such measurements disagree widely, and a film may have open gaps between its grains.", "clean_boundary": {"method": "r²SCAN", "crystal": "rock salt", "sigma": 5, "disorientation_deg": 36.87, "energy_J_m2": 1.81, "excess_volume_A": 0.96, "work_of_separation_J_m2": 2.73, "roomiest_hole_radius_A": 2.38, "roomiest_hole_radius_in_the_bulk_A": 1.83, "repeat_in_coincidence_cells": 1, "found_by": "A search of 659 trials on interatomic potentials, ranked by the learned PET-MAD, varied the grains' slide, the boundary's number of atoms and its repeat, at the crystal's composition. r²SCAN relaxed the lowest candidates, and this is the lowest of those that ended soundly, or the simplest that ties with it."}, "in_the_perfect_crystal": [{"defect": "F in place of N, with one N vacancy", "searched": {"PET-MAD": {"starts": 20, "forms": 8, "paths": 28}, "r²SCAN": {"forms": 6, "paths": 2}}, "forms": [{"form": "A", "F": {"neighbours_A": {"Ti": [2.3, 2.31, 2.31, 2.31, 2.31, 2.32]}, "next_atom_beyond_those_A": 2.97, "Voronoi_volume_A3": 11.7, "from_the_nearest_N_site_A": 0.0}, "emptiest_N_site_before_it_was_emptied": {"neighbours_A": {"Ti": [2.12, 2.12, 2.12, 2.12, 2.12, 2.12]}, "next_atom_beyond_those_A": 2.99, "Voronoi_volume_A3": 9.5}, "nearest_atom_to_that_site_now_A": 2.18, "F_to_that_A": 5.19, "over_the_lowest_form_eV": {"r²SCAN": 0.0}}, {"form": "B", "F": {"neighbours_A": {"Ti": [2.3, 2.3, 2.31, 2.31, 2.31, 2.31]}, "next_atom_beyond_those_A": 2.96, "Voronoi_volume_A3": 11.7, "from_the_nearest_N_site_A": 0.01}, "emptiest_N_site_before_it_was_emptied": {"neighbours_A": {"Ti": [2.12, 2.12, 2.12, 2.12, 2.12, 2.12]}, "next_atom_beyond_those_A": 2.99, "Voronoi_volume_A3": 9.5}, "nearest_atom_to_that_site_now_A": 2.18, "F_to_that_A": 6.69, "over_the_lowest_form_eV": {"r²SCAN": 0.02}}, {"form": "C", "F": {"neighbours_A": {"Ti": [2.3, 2.3, 2.3, 2.3, 2.31, 2.31]}, "next_atom_beyond_those_A": 2.97, "Voronoi_volume_A3": 11.7, "from_the_nearest_N_site_A": 0.0}, "emptiest_N_site_before_it_was_emptied": {"neighbours_A": {"Ti": [2.12, 2.12, 2.12, 2.12, 2.12, 2.12]}, "next_atom_beyond_those_A": 2.99, "Voronoi_volume_A3": 9.5}, "nearest_atom_to_that_site_now_A": 2.17, "F_to_that_A": 7.33, "over_the_lowest_form_eV": {"r²SCAN": 0.06}}, {"form": "D", "F": {"neighbours_A": {"Ti": [2.29, 2.3, 2.3, 2.3, 2.3, 2.3]}, "next_atom_beyond_those_A": 2.94, "Voronoi_volume_A3": 11.7, "from_the_nearest_N_site_A": 0.02, "Bader_charge_e": -0.91}, "emptiest_N_site_before_it_was_emptied": {"neighbours_A": {"Ti": [2.12, 2.12, 2.12, 2.12, 2.12, 2.12]}, "next_atom_beyond_those_A": 2.99, "Voronoi_volume_A3": 9.5}, "nearest_atom_to_that_site_now_A": 2.16, "F_to_that_A": 3.01, "over_the_lowest_form_eV": {"r²SCAN": 0.21}}, {"form": "E", "F": {"neighbours_A": {"Ti": [2.07, 2.12, 2.12, 2.48, 2.48, 2.62], "N": [2.32]}, "next_atom_beyond_those_A": 2.64, "Voronoi_volume_A3": 10.8, "from_the_nearest_N_site_A": 0.43, "Bader_charge_e": -0.87}, "emptiest_N_site_before_it_was_emptied": {"neighbours_A": {"Ti": [2.12, 2.12, 2.12, 2.12, 2.12, 2.12]}, "next_atom_beyond_those_A": 2.99, "Voronoi_volume_A3": 9.5}, "nearest_atom_to_that_site_now_A": 1.71, "F_to_that_A": 3.37, "host_atoms_well_off_their_sites": 1, "over_the_lowest_form_eV": {"r²SCAN": 2.78}}], "main_hops": [{"hop": 1, "between_forms": ["D", "D"], "atoms_that_move_A": [["F", 3.03]], "F_at_the_top": {"neighbours_A": {"Ti": [1.87, 1.87]}, "next_atom_beyond_those_A": 2.39, "Voronoi_volume_A3": 11.7, "Bader_charge_e": -0.87}, "top_over_its_two_ends_eV": {"r²SCAN": [1.84, 1.84]}, "top_over_the_lowest_form_eV": {"r²SCAN": 2.05}}, {"hop": 2, "between_forms": ["D", "E"], "atoms_that_move_A": [["N", 1.66]], "N_at_the_top": {"neighbours_A": {"Ti": [1.82, 1.9, 1.95, 2.33], "N": [2.4], "F": [2.41]}, "next_atom_beyond_those_A": 3.05, "Voronoi_volume_A3": 10.6, "Bader_charge_e": -1.65}, "top_over_its_two_ends_eV": {"r²SCAN": [2.72, 0.15]}, "top_over_the_lowest_form_eV": {"r²SCAN": 2.93}}], "lowest_route_in_any_direction": {"hops_in_a_repeat": 7, "repeat_A": 3.0, "highest_hop": 2, "migration_barrier_eV": {"r²SCAN": 2.93, "PBEsol": 2.91, "RPBE": 2.62}}}], "at_the_boundary": [{"defect": "F in place of N, with one N vacancy", "searched": {"PET-MAD": {"starts": 100, "forms": 189, "paths": 964}, "r²SCAN": {"forms": 25, "paths": 25, "further_tops_looked_at": 27}}, "forms": [{"form": "A", "F": {"height_A": 0.35, "neighbours_A": {"Ti": [1.94, 2.07]}, "next_atom_beyond_those_A": 2.52, "Voronoi_volume_A3": 14.7, "from_the_nearest_N_site_A": 2.38, "Bader_charge_e": -0.8}, "emptiest_N_site_before_it_was_emptied": {"height_A": 4.73, "neighbours_A": {"Ti": [2.12, 2.12, 2.12, 2.12, 2.12, 2.14]}, "next_atom_beyond_those_A": 2.97, "Voronoi_volume_A3": 9.6}, "nearest_atom_to_that_site_now_A": 2.18, "F_to_that_A": 7.25, "over_the_lowest_form_eV": {"r²SCAN": 0.0}}, {"form": "B", "F": {"height_A": 0.35, "neighbours_A": {"Ti": [1.94, 2.06]}, "next_atom_beyond_those_A": 2.5, "Voronoi_volume_A3": 14.6, "from_the_nearest_N_site_A": 2.4, "Bader_charge_e": -0.8, "moment_muB": 0.0}, "emptiest_N_site_before_it_was_emptied": {"height_A": 4.73, "neighbours_A": {"Ti": [2.12, 2.12, 2.12, 2.12, 2.12, 2.14]}, "next_atom_beyond_those_A": 2.97, "Voronoi_volume_A3": 9.6}, "nearest_atom_to_that_site_now_A": 2.16, "F_to_that_A": 4.87, "over_the_lowest_form_eV": {"r²SCAN": 0.52}}, {"form": "C", "F": {"height_A": 0.35, "neighbours_A": {"Ti": [1.94, 2.07]}, "next_atom_beyond_those_A": 2.52, "Voronoi_volume_A3": 14.6, "from_the_nearest_N_site_A": 2.39, "Bader_charge_e": -0.8}, "emptiest_N_site_before_it_was_emptied": {"height_A": 2.81, "neighbours_A": {"Ti": [2.09, 2.1, 2.12, 2.12, 2.12, 2.15]}, "next_atom_beyond_those_A": 2.97, "Voronoi_volume_A3": 9.5}, "nearest_atom_to_that_site_now_A": 2.0, "F_to_that_A": 3.93, "over_the_lowest_form_eV": {"r²SCAN": 0.62}}, {"form": "D", "F": {"height_A": 0.41, "neighbours_A": {"Ti": [1.9, 2.02]}, "next_atom_beyond_those_A": 2.52, "Voronoi_volume_A3": 14.6, "from_the_nearest_N_site_A": 2.39}, "emptiest_N_site_before_it_was_emptied": {"height_A": 3.79, "neighbours_A": {"Ti": [1.96, 2.09, 2.12, 2.12, 2.17, 2.22]}, "next_atom_beyond_those_A": 2.94, "Voronoi_volume_A3": 9.4}, "nearest_atom_to_that_site_now_A": 1.99, "F_to_that_A": 3.88, "over_the_lowest_form_eV": {"r²SCAN": 0.86}}, {"form": "E", "F": {"height_A": 0.33, "neighbours_A": {"Ti": [1.93, 2.1]}, "next_atom_beyond_those_A": 2.5, "Voronoi_volume_A3": 14.7, "from_the_nearest_N_site_A": 2.38, "Bader_charge_e": -0.8}, "emptiest_N_site_before_it_was_emptied": {"height_A": 3.79, "neighbours_A": {"Ti": [1.96, 2.09, 2.12, 2.12, 2.17, 2.22]}, "next_atom_beyond_those_A": 2.94, "Voronoi_volume_A3": 9.4}, "nearest_atom_to_that_site_now_A": 2.09, "F_to_that_A": 4.98, "over_the_lowest_form_eV": {"r²SCAN": 0.88}}, {"form": "F", "F": {"height_A": 0.35, "neighbours_A": {"Ti": [1.94, 2.07]}, "next_atom_beyond_those_A": 2.52, "Voronoi_volume_A3": 14.5, "from_the_nearest_N_site_A": 2.4, "Bader_charge_e": -0.8}, "emptiest_N_site_before_it_was_emptied": {"height_A": 2.81, "neighbours_A": {"Ti": [2.09, 2.1, 2.12, 2.12, 2.12, 2.15]}, "next_atom_beyond_those_A": 2.97, "Voronoi_volume_A3": 9.5}, "nearest_atom_to_that_site_now_A": 2.02, "F_to_that_A": 3.94, "over_the_lowest_form_eV": {"r²SCAN": 0.95}}, {"form": "G", "F": {"height_A": 0.97, "neighbours_A": {"Ti": [2.15, 2.24, 2.28, 2.31, 2.31]}, "next_atom_beyond_those_A": 2.83, "Voronoi_volume_A3": 13.9, "from_the_nearest_N_site_A": 0.07, "Bader_charge_e": -0.89, "moment_muB": 0.0}, "emptiest_N_site_before_it_was_emptied": {"height_A": 3.79, "neighbours_A": {"Ti": [1.96, 2.09, 2.12, 2.12, 2.17, 2.22]}, "next_atom_beyond_those_A": 2.94, "Voronoi_volume_A3": 9.4}, "nearest_atom_to_that_site_now_A": 2.1, "F_to_that_A": 5.29, "over_the_lowest_form_eV": {"r²SCAN": 1.14}}, {"form": "H", "F": {"height_A": 0.38, "neighbours_A": {"Ti": [1.92, 2.1]}, "next_atom_beyond_those_A": 2.54, "Voronoi_volume_A3": 15.7, "from_the_nearest_N_site_A": 2.44, "Bader_charge_e": -0.81, "moment_muB": -0.0}, "emptiest_N_site_before_it_was_emptied": {"height_A": 3.79, "neighbours_A": {"Ti": [1.96, 2.09, 2.12, 2.12, 2.17, 2.22]}, "next_atom_beyond_those_A": 2.94, "Voronoi_volume_A3": 9.4}, "nearest_atom_to_that_site_now_A": 2.04, "F_to_that_A": 5.5, "over_the_lowest_form_eV": {"r²SCAN": 1.16}}, {"form": "I", "F": {"height_A": 0.37, "neighbours_A": {"Ti": [1.94, 2.08]}, "next_atom_beyond_those_A": 2.53, "Voronoi_volume_A3": 14.8, "from_the_nearest_N_site_A": 2.37, "Bader_charge_e": -0.8}, "emptiest_N_site_before_it_was_emptied": {"height_A": 2.81, "neighbours_A": {"Ti": [2.09, 2.1, 2.12, 2.12, 2.12, 2.15]}, "next_atom_beyond_those_A": 2.97, "Voronoi_volume_A3": 9.5}, "nearest_atom_to_that_site_now_A": 1.83, "F_to_that_A": 3.95, "host_atoms_well_off_their_sites": 1, "over_the_lowest_form_eV": {"r²SCAN": 3.16}}], "main_hops": [{"hop": 1, "between_forms": ["D", "F"], "atoms_that_move_A": [["F", 2.27]], "F_at_the_top": {"height_A": 0.03, "neighbours_A": {"Ti": [2.17, 2.33, 2.57, 2.58], "N": [2.45, 2.47, 2.61, 2.61]}, "next_atom_beyond_those_A": 2.97, "Voronoi_volume_A3": 14.0, "Bader_charge_e": -0.84, "moment_muB": 0.01}, "top_over_its_two_ends_eV": {"r²SCAN": [0.67, 0.58]}, "top_over_the_lowest_form_eV": {"r²SCAN": 1.53}}, {"hop": 2, "between_forms": ["E", "G"], "atoms_that_move_A": [["F", 2.84]], "F_at_the_top": {"height_A": 0.5, "neighbours_A": {"Ti": [1.93, 1.97]}, "next_atom_beyond_those_A": 2.43, "Voronoi_volume_A3": 14.7, "Bader_charge_e": -0.87, "moment_muB": 0.0}, "top_over_its_two_ends_eV": {"r²SCAN": [0.98, 0.72]}, "top_over_the_lowest_form_eV": {"r²SCAN": 1.86}}, {"hop": 3, "between_forms": ["I", "one that isn't listed"], "atoms_that_move_A": [["N", 1.82]], "N_at_the_top": {"height_A": 3.73, "neighbours_A": {"Ti": [1.84, 1.94, 1.96, 2.29], "N": [2.45]}, "next_atom_beyond_those_A": 2.88, "Voronoi_volume_A3": 11.5, "Bader_charge_e": -1.69}, "top_over_the_lowest_form_eV": {"r²SCAN": 3.32}}, {"hop": 4, "between_forms": ["one that isn't listed", "one that isn't listed"], "atoms_that_move_A": [["N", 1.82]], "N_at_the_top": {"height_A": 3.47, "neighbours_A": {"Ti": [1.84, 1.85, 1.94]}, "next_atom_beyond_those_A": 2.3, "Voronoi_volume_A3": 11.3, "Bader_charge_e": -1.67}, "top_over_the_lowest_form_eV": {"r²SCAN": 3.32}}, {"hop": 5, "between_forms": ["C", "I"], "atoms_that_move_A": [["N", 1.75]], "N_at_the_top": {"height_A": 3.96, "neighbours_A": {"Ti": [1.84, 1.92, 1.98]}, "next_atom_beyond_those_A": 2.43, "Voronoi_volume_A3": 11.7, "Bader_charge_e": -1.69, "moment_muB": 0.01}, "top_over_its_two_ends_eV": {"r²SCAN": [2.73, 0.19]}, "top_over_the_lowest_form_eV": {"r²SCAN": 3.35}}, {"hop": 6, "between_forms": ["one that isn't listed", "one that isn't listed"], "atoms_that_move_A": [["N", 1.85]], "N_at_the_top": {"height_A": 3.37, "neighbours_A": {"Ti": [1.83, 1.9, 1.91]}, "next_atom_beyond_those_A": 2.4, "Voronoi_volume_A3": 11.4, "Bader_charge_e": -1.7}, "top_over_the_lowest_form_eV": {"r²SCAN": 3.53}}, {"hop": 7, "between_forms": ["H", "B"], "atoms_that_move_A": [["N", 2.95]], "N_at_the_top": {"height_A": 3.85, "neighbours_A": {"Ti": [1.82, 1.93, 1.97, 2.18], "N": [2.44]}, "next_atom_beyond_those_A": 2.94, "Voronoi_volume_A3": 11.0, "Bader_charge_e": -1.74, "moment_muB": -0.0}, "top_over_its_two_ends_eV": {"r²SCAN": [2.47, 3.12]}, "top_over_the_lowest_form_eV": {"r²SCAN": 3.64}}], "lowest_route_along_[001]": {"hops_in_a_repeat": 14, "repeat_A": {"[001]": 4.23, "[1-20]": 0.0}, "highest_hop": 5, "migration_barrier_eV": {"r²SCAN": 3.35, "PBEsol": 3.48, "RPBE": 3.13}}, "lowest_route_along_[1-20]": {"hops_in_a_repeat": 16, "repeat_A": {"[001]": 2.12, "[1-20]": 4.73}, "highest_hop": 7, "migration_barrier_eV": {"r²SCAN": 3.64, "PBEsol": 3.7, "RPBE": 3.39}}}], "result": {"in the perfect crystal": {"migration_barrier_eV": {"r²SCAN": 2.93, "PBEsol": 2.91, "RPBE": 2.62}}, "along [001]": {"migration_barrier_eV": {"r²SCAN": 3.35, "PBEsol": 3.48, "RPBE": 3.13}}, "along [1-20]": {"migration_barrier_eV": {"r²SCAN": 3.64, "PBEsol": 3.7, "RPBE": 3.39}}, "segregation_energy_eV_negative_if_bound": {"r²SCAN": -1.19, "PBEsol": -1.12, "RPBE": -1.09}, "easiest_top_over_the_lowest_state_in_the_perfect_crystal_eV": {"r²SCAN": 2.16, "PBEsol": 2.36, "RPBE": 2.04}, "easiest_direction_less_the_perfect_crystal_eV": {"r²SCAN": 0.42, "PBEsol": 0.57, "RPBE": 0.51}, "agreement": "The methods agree on the sign. In r²SCAN, PBEsol and RPBE the migration barrier is higher along the boundary. They span 0.15 eV, or 26% of the largest.", "with_the_segregation_energy_counted": {"about": "That difference plus the segregation energy is the change in the activation energy of the flux that this defect carries, while it's dilute and in equilibrium with the perfect crystal. A strongly bound one soon fills its sites, and then gains less. Another defect may carry more.", "easiest_direction_less_the_perfect_crystal_eV": {"r²SCAN": -0.77, "PBEsol": -0.55, "RPBE": -0.58}, "agreement": "The methods agree on the sign. In r²SCAN, PBEsol and RPBE that flux has a lower activation energy along the boundary. They span 0.22 eV, or 29% of the largest."}, "log10_rates": {"about": "The common logarithm of (kT/h) exp(−E/kT), per second, with that migration barrier as E. The prefactor is assumed, and entropies and correlation are left out, so it may be off by a few powers of ten. It's for a defect that is already there.", "at_100_C": {"easiest direction": {"r²SCAN": -32.4, "PBEsol": -34.1, "RPBE": -29.4, "spread": 4.7}, "perfect crystal": {"r²SCAN": -26.7, "PBEsol": -26.4, "RPBE": -22.5, "spread": 4.2}}, "at_400_C": {"easiest direction": {"r²SCAN": -11.9, "PBEsol": -12.9, "RPBE": -10.3, "spread": 2.6}, "perfect crystal": {"r²SCAN": -8.8, "PBEsol": -8.6, "RPBE": -6.5, "spread": 2.3}}}}, "structures": {"of": "F in place of N, with one N vacancy, at the boundary, relaxed in r²SCAN", "cell_A": [[8.4644, 0.0, 0.0], [0.0, 9.4634, 0.0], [0.0, 0.0, 26.5286]], "boundary_at_z_A": 13.26, "symbols": "Ti Ti Ti Ti Ti Ti Ti Ti N N N N N N N N N N N N N N N N Ti Ti Ti Ti Ti Ti Ti Ti Ti Ti Ti Ti Ti Ti Ti Ti Ti Ti Ti Ti Ti Ti Ti Ti Ti Ti Ti Ti Ti Ti Ti Ti Ti Ti Ti Ti Ti Ti Ti Ti Ti Ti Ti Ti Ti Ti Ti Ti Ti Ti Ti Ti Ti Ti Ti Ti Ti Ti Ti Ti Ti Ti Ti Ti Ti Ti Ti Ti Ti Ti Ti Ti Ti Ti Ti Ti Ti Ti Ti Ti Ti Ti Ti Ti Ti Ti Ti Ti Ti Ti Ti Ti Ti Ti Ti Ti N N N N N N N N N N N N N N N N N N N N N N N N N N N N N N N N N N N N N N N N N N N N N N N N N N N N N N N N N N N N N N N N N N N N N N N N N N N N N N N N N N N N N N F", "lowest_form_A": [[2.12, 4.11, 1.01], [0.0, 4.11, 25.52], [6.35, 4.11, 1.01], [4.23, 4.11, 25.52], [4.23, 8.84, 1.01], [2.12, 8.84, 25.52], [8.46, 8.84, 1.01], [6.35, 8.84, 25.52], [0.0, 4.19, 0.98], [2.12, 2.37, 1.88], [0.0, 2.37, 24.65], [2.12, 4.19, 25.55], [4.23, 4.19, 0.98], [6.35, 2.37, 1.88], [4.23, 2.37, 24.65], [6.35, 4.19, 25.55], [2.12, 8.93, 0.98], [4.23, 7.1, 1.88], [2.12, 7.1, 24.65], [4.23, 8.93, 25.55], [6.35, 8.93, 0.98], [8.46, 7.1, 1.88], [6.35, 7.1, 24.65], [8.46, 8.93, 25.55], [-0.0, 2.42, 2.04], [2.12, 0.57, 2.76], [2.12, 3.36, 3.81], [-0.01, 1.39, 4.75], [0.01, 4.26, 5.69], [2.12, 2.36, 6.54], [0.01, 0.58, 7.56], [-0.09, 3.35, 8.51], [2.09, 1.32, 9.42], [2.11, 4.28, 10.56], [0.03, 2.37, 11.18], [2.12, 0.66, 12.24], [0.0, 0.61, 14.29], [2.12, 2.31, 15.29], [-0.0, 4.15, 16.06], [0.01, 1.36, 17.1], [2.12, 3.32, 18.04], [2.12, 0.46, 18.94], [-0.0, 2.35, 19.9], [2.12, 4.23, 20.87], [2.12, 1.38, 21.79], [-0.0, 3.33, 22.71], [0.0, 0.56, 23.76], [2.12, 2.42, 24.49], [4.23, 2.42, 2.04], [6.35, 0.57, 2.76], [6.34, 3.36, 3.8], [4.24, 1.4, 4.74], [4.22, 4.25, 5.68], [6.34, 2.37, 6.61], [4.22, 0.54, 7.57], [4.32, 3.37, 8.52], [6.36, 1.39, 9.43], [6.34, 4.23, 10.5], [4.19, 2.36, 11.17], [6.34, 0.68, 12.25], [4.23, 0.6, 14.29], [6.35, 2.28, 15.33], [4.24, 4.15, 16.06], [4.22, 1.36, 17.1], [6.35, 3.32, 18.03], [6.35, 0.46, 18.94], [4.24, 2.35, 19.9], [6.35, 4.23, 20.87], [6.35, 1.38, 21.79], [4.23, 3.33, 22.71], [4.23, 0.56, 23.76], [6.35, 2.42, 24.49], [2.12, 7.15, 2.04], [4.23, 5.3, 2.76], [4.24, 8.09, 3.8], [2.12, 6.12, 4.75], [2.1, 8.99, 5.68], [4.24, 7.1, 6.61], [2.1, 5.32, 7.56], [2.2, 8.08, 8.51], [4.22, 6.12, 9.43], [4.24, 8.97, 10.49], [2.08, 7.12, 11.19], [4.23, 5.42, 12.24], [2.12, 5.26, 14.26], [4.21, 7.02, 15.31], [2.11, 8.87, 16.04], [2.12, 6.1, 17.11], [4.23, 8.05, 18.01], [4.23, 5.2, 18.94], [2.12, 7.08, 19.9], [4.23, 8.96, 20.87], [4.23, 6.11, 21.79], [2.12, 8.06, 22.72], [2.12, 5.29, 23.76], [4.23, 7.15, 24.49], [6.35, 7.15, 2.04], [8.46, 5.3, 2.77], [8.46, 8.09, 3.81], [6.34, 6.13, 4.74], [6.36, 8.98, 5.68], [8.46, 7.09, 6.55], [6.36, 5.27, 7.58], [6.26, 8.1, 8.52], [8.48, 6.06, 9.45], [8.46, 9.0, 10.55], [6.38, 7.09, 11.18], [8.46, 5.4, 12.25], [6.35, 5.34, 14.27], [8.48, 7.02, 15.31], [6.35, 8.87, 16.04], [6.35, 6.1, 17.09], [8.46, 8.05, 18.02], [8.46, 5.2, 18.94], [6.35, 7.08, 19.9], [8.46, 8.96, 20.87], [8.46, 6.11, 21.79], [6.35, 8.07, 22.71], [6.35, 5.29, 23.76], [8.46, 7.15, 24.49], [-0.0, 0.48, 2.8], [-0.0, 3.33, 3.78], [2.12, 1.43, 4.72], [2.12, 4.27, 5.72], [-0.0, 2.39, 6.62], [2.11, 0.48, 7.53], [2.12, 2.37, 11.25], [-0.0, 4.3, 10.46], [-0.0, 0.62, 12.28], [2.12, 0.5, 14.26], [-0.01, 2.32, 15.19], [2.12, 4.24, 16.12], [2.12, 1.37, 17.08], [0.0, 3.28, 18.01], [-0.0, 0.45, 19.0], [2.12, 2.34, 19.91], [0.0, 4.25, 20.82], [-0.0, 1.41, 21.81], [2.12, 3.32, 22.75], [2.12, 0.47, 23.72], [4.23, 0.48, 2.8], [4.23, 3.33, 3.78], [6.34, 1.43, 4.72], [6.35, 4.28, 5.71], [4.23, 2.39, 6.62], [6.35, 0.48, 7.54], [6.35, 3.34, 8.52], [4.23, 1.44, 9.45], [4.23, 4.3, 10.46], [6.34, 2.4, 11.35], [4.23, 0.62, 12.28], [6.34, 0.52, 14.24], [4.24, 2.32, 15.19], [6.35, 4.24, 16.07], [6.35, 1.38, 17.06], [4.23, 3.28, 18.01], [4.23, 0.45, 19.0], [6.35, 2.35, 19.91], [4.23, 4.25, 20.82], [4.23, 1.41, 21.81], [6.35, 3.32, 22.75], [6.35, 0.47, 23.72], [2.12, 5.21, 2.8], [2.12, 8.06, 3.78], [4.23, 6.16, 4.72], [4.23, 9.01, 5.71], [2.12, 7.12, 6.62], [4.22, 5.22, 7.54], [4.23, 8.07, 8.51], [2.11, 6.17, 9.46], [2.11, 9.04, 10.44], [4.24, 7.14, 11.35], [2.12, 5.41, 12.25], [4.24, 5.24, 14.25], [2.12, 7.05, 15.15], [4.23, 8.96, 16.08], [4.23, 6.12, 17.06], [2.12, 8.02, 18.0], [2.12, 5.18, 18.99], [4.23, 7.08, 19.9], [2.12, 8.97, 20.82], [2.12, 6.15, 21.81], [4.23, 8.05, 22.75], [4.23, 5.2, 23.72], [6.35, 5.21, 2.8], [6.35, 8.06, 3.78], [8.46, 6.16, 4.72], [8.46, 9.0, 5.72], [6.35, 7.12, 6.62], [8.47, 5.22, 7.54], [8.46, 10.9, 9.45], [6.35, 6.17, 9.46], [6.35, 9.02, 10.45], [8.46, 7.14, 11.34], [6.34, 5.34, 12.28], [8.46, 5.24, 14.25], [6.35, 7.06, 15.16], [8.46, 8.97, 16.08], [8.46, 6.12, 17.06], [6.35, 8.02, 18.0], [6.35, 5.18, 18.99], [8.46, 7.08, 19.9], [6.35, 8.98, 20.82], [6.35, 6.15, 21.8], [8.46, 8.05, 22.75], [8.46, 5.2, 23.72], [2.12, 3.29, 13.61]], "top_of_the_easiest_route_A": [[2.12, 4.11, 1.01], [0.0, 4.11, 25.52], [6.35, 4.11, 1.01], [4.23, 4.11, 25.52], [4.23, 8.84, 1.01], [2.12, 8.84, 25.52], [8.46, 8.84, 1.01], [6.35, 8.84, 25.52], [0.0, 4.19, 0.98], [2.12, 2.37, 1.88], [0.0, 2.37, 24.65], [2.12, 4.19, 25.55], [4.23, 4.19, 0.98], [6.35, 2.37, 1.88], [4.23, 2.37, 24.65], [6.35, 4.19, 25.55], [2.12, 8.93, 0.98], [4.23, 7.1, 1.88], [2.12, 7.1, 24.65], [4.23, 8.93, 25.55], [6.35, 8.93, 0.98], [8.46, 7.1, 1.88], [6.35, 7.1, 24.65], [8.46, 8.93, 25.55], [-0.0, 2.41, 2.03], [2.11, 0.57, 2.77], [2.11, 3.34, 3.81], [-0.01, 1.4, 4.74], [-0.01, 4.26, 5.65], [2.12, 2.34, 6.54], [0.02, 0.5, 7.6], [0.02, 3.4, 8.47], [2.1, 1.33, 9.46], [2.17, 4.16, 10.81], [0.02, 2.3, 11.25], [2.13, 0.55, 12.28], [0.01, 0.6, 14.31], [2.12, 2.32, 15.3], [0.0, 4.16, 16.08], [0.02, 1.37, 17.11], [2.12, 3.33, 18.05], [2.12, 0.47, 18.95], [0.0, 2.35, 19.92], [2.12, 4.24, 20.88], [2.12, 1.38, 21.8], [0.0, 3.34, 22.72], [0.0, 0.56, 23.77], [2.12, 2.42, 24.49], [4.23, 2.42, 2.03], [6.34, 0.56, 2.76], [6.34, 3.34, 3.81], [4.24, 1.4, 4.73], [4.22, 4.25, 5.68], [6.36, 2.38, 6.63], [4.22, 0.51, 7.6], [4.34, 3.33, 8.52], [6.4, 1.41, 9.45], [6.28, 4.21, 10.51], [4.24, 2.28, 11.21], [6.35, 0.63, 12.26], [4.25, 0.6, 14.31], [6.36, 2.29, 15.34], [4.25, 4.16, 16.08], [4.22, 1.37, 17.11], [6.36, 3.33, 18.04], [6.36, 0.47, 18.95], [4.24, 2.36, 19.92], [6.35, 4.24, 20.88], [6.35, 1.38, 21.8], [4.24, 3.34, 22.72], [4.23, 0.56, 23.77], [6.35, 2.42, 24.49], [2.12, 7.15, 2.04], [4.23, 5.3, 2.76], [4.24, 8.08, 3.8], [2.11, 6.13, 4.73], [2.11, 8.99, 5.66], [4.21, 7.1, 6.64], [2.1, 5.25, 7.46], [2.13, 8.13, 8.46], [4.25, 6.11, 9.44], [4.23, 8.91, 10.45], [2.11, 7.2, 11.34], [4.26, 5.43, 12.28], [2.14, 5.28, 14.31], [4.22, 7.03, 15.34], [2.13, 8.88, 16.06], [2.12, 6.11, 17.13], [4.24, 8.06, 18.03], [4.24, 5.21, 18.95], [2.12, 7.08, 19.92], [4.24, 8.97, 20.88], [4.24, 6.11, 21.8], [2.12, 8.07, 22.72], [2.12, 5.29, 23.77], [4.23, 7.15, 24.49], [6.34, 7.16, 2.04], [8.46, 5.3, 2.75], [8.45, 8.09, 3.8], [6.34, 6.12, 4.72], [6.34, 8.99, 5.65], [8.45, 7.1, 6.6], [6.32, 5.23, 7.57], [6.33, 8.08, 8.52], [8.44, 6.2, 9.35], [8.49, 8.93, 10.45], [6.38, 7.06, 11.21], [8.45, 5.41, 12.34], [6.35, 5.36, 14.3], [8.49, 7.03, 15.34], [6.36, 8.89, 16.06], [6.36, 6.11, 17.11], [8.47, 8.06, 18.03], [8.47, 5.21, 18.95], [6.35, 7.09, 19.92], [8.47, 8.97, 20.88], [8.47, 6.11, 21.8], [6.35, 8.07, 22.72], [6.35, 5.3, 23.76], [8.46, 7.15, 24.49], [-0.0, 0.48, 2.81], [-0.0, 3.33, 3.77], [2.12, 1.42, 4.71], [2.11, 4.25, 5.68], [0.01, 2.38, 6.64], [2.12, 0.48, 7.53], [2.13, 2.26, 11.31], [0.02, 1.44, 9.46], [0.01, 0.58, 12.29], [2.13, 0.52, 14.29], [-0.0, 2.33, 15.2], [2.13, 4.25, 16.15], [2.12, 1.38, 17.09], [0.01, 3.29, 18.02], [0.01, 0.46, 19.01], [2.12, 2.35, 19.92], [0.0, 4.25, 20.83], [0.0, 1.42, 21.82], [2.12, 3.32, 22.76], [2.12, 0.47, 23.73], [4.23, 0.47, 2.81], [4.23, 3.33, 3.78], [6.35, 1.43, 4.72], [6.34, 4.27, 5.7], [4.24, 2.38, 6.63], [6.35, 0.48, 7.54], [6.38, 3.34, 8.54], [4.24, 1.42, 9.46], [4.21, 4.25, 10.52], [6.37, 2.38, 11.38], [4.25, 0.55, 12.3], [6.36, 0.53, 14.26], [4.26, 2.33, 15.21], [6.36, 4.24, 16.09], [6.36, 1.39, 17.08], [4.24, 3.29, 18.02], [4.24, 0.46, 19.01], [6.35, 2.35, 19.92], [4.24, 4.25, 20.83], [4.24, 1.42, 21.82], [6.35, 3.32, 22.75], [6.35, 0.47, 23.73], [2.11, 5.21, 2.8], [2.11, 8.06, 3.77], [4.23, 6.16, 4.72], [4.23, 9.0, 5.71], [2.1, 7.11, 6.61], [4.19, 5.19, 7.56], [4.24, 8.05, 8.51], [1.59, 5.05, 9.31], [2.13, 9.02, 10.41], [4.24, 7.13, 11.36], [2.12, 5.46, 12.31], [4.25, 5.26, 14.28], [2.13, 7.07, 15.19], [4.24, 8.98, 16.1], [4.24, 6.13, 17.08], [2.12, 8.03, 18.02], [2.12, 5.19, 19.01], [4.24, 7.09, 19.92], [2.12, 8.98, 20.84], [2.12, 6.15, 21.82], [4.23, 8.05, 22.75], [4.23, 5.2, 23.73], [6.34, 5.2, 2.8], [6.34, 8.06, 3.78], [8.45, 6.17, 4.7], [8.46, 9.01, 5.7], [6.33, 7.11, 6.61], [8.39, 5.24, 7.45], [8.46, 8.06, 8.5], [6.33, 6.15, 9.47], [6.36, 9.01, 10.45], [8.48, 7.1, 11.33], [6.37, 5.31, 12.29], [8.47, 5.26, 14.29], [6.35, 7.08, 15.18], [8.47, 8.98, 16.1], [8.47, 6.13, 17.08], [6.36, 8.03, 18.02], [6.35, 5.19, 19.0], [8.47, 7.09, 19.92], [6.35, 8.98, 20.83], [6.35, 6.15, 21.81], [8.47, 8.05, 22.75], [8.46, 5.2, 23.73], [2.16, 3.32, 13.63]]}, "run_times": ["search for forms and paths on the learned potential PET-MAD (207 atoms): 6,587 s on 16 vCPUs (Intel Xeon).", "r²SCAN relaxations of forms, paths and saddles in the DFT code, 19 runs (207 atoms): 56 to 233 s each on one H100.", "force constants on the learned potential PET-MAD, from which DFT's optimiser starts, 15 runs (207 atoms): 60 to 304 s each on 8 vCPUs (AMD EPYC, Intel Xeon).", "search for forms and paths on the learned potential PET-MAD, 12 runs (127 to 207 atoms): 2 to 1,936 s each on 8 vCPUs (AMD EPYC, Intel Xeon).", "r²SCAN single point, with a search for lower electronic states, in the DFT code, 25 runs (127 to 208 atoms): 31 to 136 s each on one H100.", "PBEsol stresses of the perfect crystal, for its lattice, in the DFT code (2 atoms): 5 s on 16 vCPUs (AMD EPYC).", "PBEsol single point, with a search for lower electronic states, in the DFT code, 8 runs (127 to 208 atoms): 20 to 45 s each on one H100.", "RPBE stresses of the perfect crystal, for its lattice, in the DFT code (2 atoms): 5 s on 16 vCPUs (AMD EPYC).", "RPBE single point, with a search for lower electronic states, in the DFT code, 8 runs (127 to 208 atoms): 20 to 51 s each on one H100.", "r²SCAN relaxations of forms, paths and saddles in the DFT code, 7 runs (127 atoms): 361 to 945 s each on 8 vCPUs (AMD EPYC 9755).", "PBEsol single point, with a search for lower electronic states, in the DFT code (128 atoms): 163 s on 16 vCPUs (AMD EPYC).", "RPBE single point, with a search for lower electronic states, in the DFT code (128 atoms): 169 s on 16 vCPUs (AMD EPYC)."]}